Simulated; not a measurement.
{"material": "amorphous SiO₂/largely crystalline HfO₂ with an oxide layer of 75% Cs and 25% Ga", "family": "dipole layers between amorphous silica and largely crystalline hafnia", "design": {"dopant": "Ga", "codopant": "Cs", "share": 75}, "added_cations_1e14_per_cm2": {"Cs": 5.44, "Ga": 1.81}, "method": "Learned potentials made this structure. NEP89 quenched the two films, and PET-MAD relaxed them, and then, with every mass set to 25 u, melted the middle of the stack at 5000 K, held it at 3200 K for 4.5 ps, cooled it to 1400 K in 9 ps and then to 100 K, and relaxed it. r²SCAN at 500 eV (PAW, Γ point, dipole correction) then relaxed it for up to 12 steps, towards 0.12 eV/Å. Atoms tagged 0 stayed where the potentials put them, and those tagged 2 moved as one body. The undoped stacks' and crystalline oxides' values were calculated beforehand in the DFT code, with the same PAW files. A threshold shift is the vacuum step of a blank, which is the same stack with a layer of HfO₂, less this stack's.", "check_against_measurements": "This method missed its check: for six elements, differences between mean shifts were 0.32 V off, where 0.25 was allowed and predicting no change gives 0.44. That supports a large change's direction, and not its size. The other quantities are unchecked. No measured shift was compared for Cs. No measured shift was compared for Ga.", "limits": "There is no silicon channel, gate metal or fixed charge, and the layer was put at the interface by hand. The potentials have no explicit long-range electrostatics. PET-MAD's energies favour large dipoles more than r²SCAN's do, so it probably exaggerates differences between layers. The slab's free faces can set its gap. The melt's height is fixed by an assumed volume for each oxide, which the added thickness mostly repeats.", "note": "This is one small glass. Its step scatters from glass to glass by 0.6 to 1.2 V, depending on the layer, so only the mean of many is a prediction. A state's shares are as the DFT code divides it among the atoms, and another division would give other shares.", "zero_of_the_shifts": "The blank only adds HfO₂ to HfO₂, which should shift nothing, yet its vacuum step lies 0.26 ± 0.05 V from that of the stack with no layer, for an unknown cause. So the zero of these shifts is unsure by about that much, and those from the blank were mostly more negative than the measured ones.", "threshold_shift_of_all_cells_V": {"mean": -1.679, "standard_error": 0.126, "cells": 123, "mean_from_the_stack_with_no_layer": -1.419}, "r2SCAN": {"vacuum_step_hafnia_less_silica_eV": -0.219, "slab_gap_eV": 3.749, "highest_filled_state_shares": {"O": 0.96, "Si": 0.0, "Hf": 0.04, "Ga": 0.0, "Cs": 0.0}, "lowest_empty_state_shares": {"O": 0.49, "Si": 0.02, "Hf": 0.48, "Ga": 0.0, "Cs": 0.01}, "threshold_shift_V": -2.167, "largest_force_left_eV_per_angstrom": 0.437, "dopants": {"Cs": {"effective_coordination_number": 7.86, "oxygen_bond_angstrom": 3.254, "share_of_its_oxygens_on_Si": 0.55, "share_of_its_oxygens_on_Hf": 0.47}, "Ga": {"effective_coordination_number": 3.92, "oxygen_bond_angstrom": 1.854, "share_of_its_oxygens_on_Si": 0.29, "share_of_its_oxygens_on_Hf": 0.57}}, "Si_O_Si_bridges": 45, "oxygens_on_one_Si": 6, "O_O_bonds": 0}, "structure_from_the_learned_potentials": {"cell_angstrom": [10.5, 10.5, 30.0], "elements": "O Si Si Si O O O Si O O O Si Si O Si O Si Si Si O Si O O Si O O O Si Si O O O O O Si O O Si O O Si O O O O Si O O Si O O O O Si O Si O O O Si Si O O Si O O O O O O O O Hf O O Hf O O O O Hf O O Hf Hf O Hf O O O Hf O Hf O O O O O Hf O Hf O O O Hf O O Hf O O Hf Hf O O Hf O O O O Hf Hf O O O O Hf O Hf O O Hf O O O Hf O O O Hf O Hf O O Hf Ga O Ga Cs O O Cs Cs O Cs O O Cs Cs", "tags": "11100011111001000110111001011001110001011000001100101011000001110010000121212211121221122211111221212111221211112122221122111122221211222222112111111111111111", "positions_angstrom": [[4.744, 2.287, 12.237], [5.555, 2.877, 10.972], [6.376, 7.399, 9.185], [1.159, 3.825, 5.986], [6.919, 7.622, 6.001], [6.469, 1.469, 6.223], [0.132, 4.372, 10.001], [9.616, 3.842, 11.131], [0.549, 7.668, 11.904], [9.05, 8.211, 16.68], [4.644, 7.975, 13.637], [8.874, 3.632, 6.311], [10.361, 4.846, 8.486], [4.221, 0.202, 13.746], [3.841, 4.795, 5.789], [1.033, 4.197, 7.572], [7.846, 0.888, 6.9], [8.118, 1.529, 9.819], [4.045, 9.3, 10.099], [4.77, 3.497, 5.39], [7.166, 5.534, 11.615], [9.566, 0.758, 10.119], [2.356, 9.127, 13.102], [8.081, 8.376, 6.885], [1.217, 0.791, 8.222], [8.724, 5.032, 11.819], [1.856, 8.238, 7.403], [3.642, 9.183, 14.121], [0.399, 10.493, 9.458], [8.982, 2.022, 6.604], [10.392, 9.069, 8.855], [6.297, 4.176, 11.57], [5.452, 8.467, 9.991], [6.717, 6.504, 12.802], [2.26, 1.358, 7.12], [3.602, 4.779, 7.388], [3.718, 9.927, 8.613], [0.99, 2.23, 13.274], [2.317, 4.683, 5.197], [8.577, 3.033, 10.176], [3.76, 0.99, 12.4], [7.567, 8.204, 8.444], [1.594, 2.268, 5.971], [10.159, 4.002, 5.359], [4.715, 6.122, 5.468], [6.066, 3.047, 6.274], [2.946, 8.244, 10.675], [6.597, 1.674, 10.502], [0.318, 7.854, 7.879], [0.245, 6.421, 8.652], [1.234, 10.121, 10.8], [8.157, 9.908, 6.344], [2.272, 1.635, 12.443], [4.162, 3.597, 8.331], [0.008, 3.102, 12.24], [5.928, 7.071, 14.211], [7.372, 3.883, 5.749], [3.384, 2.216, 7.932], [7.768, 0.681, 8.486], [3.17, 9.232, 7.236], [5.41, 7.195, 6.478], [4.406, 3.54, 9.95], [7.027, 6.34, 10.214], [1.661, 8.735, 11.654], [5.585, 6.609, 7.993], [2.811, 0.039, 6.343], [4.104, 0.069, 11.1], [9.612, 7.793, 6.758], [8.996, 4.578, 7.634], [4.389, 8.449, 6.546], [5.712, 3.369, 7.845], [7.02, 8.144, 14.743], [4.204, 0.009, 24.374], [2.043, 0.987, 16.505], [5.676, 0.01, 22.989], [4.151, 8.163, 20.76], [2.911, 8.767, 24.746], [8.196, 7.008, 22.795], [4.028, 8.718, 18.931], [6.16, 8.889, 21.098], [9.551, 2.018, 18.295], [8.2, 3.509, 22.796], [8.704, 5.321, 20.217], [4.204, 3.51, 24.377], [6.788, 5.262, 23.281], [1.347, 9.487, 18.409], [0.958, 3.512, 20.394], [5.671, 7.011, 22.987], [0.105, 1.759, 24.797], [0.104, 8.761, 24.8], [7.717, 10.133, 20.563], [7.826, 2.916, 18.425], [7.659, 3.511, 20.366], [7.117, 1.594, 21.096], [1.004, 5.375, 21.149], [2.951, 0.01, 22.789], [5.352, 8.758, 24.802], [7.741, 9.741, 18.672], [9.456, 3.509, 24.378], [10.349, 7.187, 18.931], [1.538, 5.264, 23.275], [2.982, 3.672, 19.908], [2.938, 0.866, 19.278], [3.339, 3.494, 17.086], [1.541, 1.762, 23.274], [0.42, 7.013, 22.984], [9.169, 8.674, 20.67], [6.791, 1.76, 23.282], [9.7, 0.31, 17.099], [9.996, 0.386, 19.652], [3.203, 10.077, 17.497], [9.858, 6.728, 20.76], [5.676, 3.511, 22.99], [6.435, 5.015, 21.247], [1.54, 8.762, 23.273], [0.425, 0.011, 22.984], [0.102, 5.261, 24.8], [5.349, 5.261, 24.803], [5.573, 5.873, 15.151], [4.065, 2.398, 18.568], [9.454, 7.01, 24.377], [8.202, 0.004, 22.797], [4.177, 6.251, 20.373], [5.484, 3.338, 19.664], [0.813, 3.133, 18.368], [1.433, 10.47, 20.232], [2.949, 3.512, 22.793], [9.459, 0.008, 24.376], [8.162, 5.262, 24.751], [8.165, 1.762, 24.752], [9.74, 9.08, 18.409], [2.909, 5.266, 24.746], [9.59, 2.838, 20.277], [1.444, 1.77, 21.222], [6.789, 8.76, 23.28], [2.944, 7.019, 22.791], [0.423, 3.512, 22.985], [2.912, 1.763, 24.746], [4.201, 7.012, 24.375], [5.352, 1.76, 24.803], [4.491, 4.419, 21.035], [2.097, 8.774, 21.115], [8.162, 8.759, 24.753], [1.59, 2.792, 16.392], [9.588, 1.089, 15.418], [3.366, 9.071, 15.701], [7.932, 9.281, 15.811], [5.945, 2.77, 15.305], [4.717, 0.894, 17.441], [0.103, 1.045, 13.895], [6.689, 6.574, 18.116], [9.681, 6.118, 14.593], [7.985, 0.337, 14.933], [2.82, 5.444, 12.188], [9.945, 2.723, 16.25], [1.563, 3.275, 14.384], [2.419, 6.342, 17.877], [8.507, 9.199, 12.192]]}, "structure_after_r2SCAN": {"cell_angstrom": [10.5, 10.5, 30.0], "elements": "O Si Si Si O O O Si O O O Si Si O Si O Si Si Si O Si O O Si O O O Si Si O O O O O Si O O Si O O Si O O O O Si O O Si O O O O Si O Si O O O Si Si O O Si O O O O O O O O Hf O O Hf O O O O Hf O O Hf Hf O Hf O O O Hf O Hf O O O O O Hf O Hf O O O Hf O O Hf O O Hf Hf O O Hf O O O O Hf Hf O O O O Hf O Hf O O Hf O O O Hf O O O Hf O Hf O O Hf Ga O Ga Cs O O Cs Cs O Cs O O Cs Cs", "tags": "11100011111001000110111001011001110001011000001100101011000001110010000121212211121221122211111221212111221211112122221122111122221211222222112111111111111111", "positions_angstrom": [[4.722, 2.259, 12.207], [5.561, 2.909, 10.992], [6.391, 7.383, 9.189], [1.159, 3.825, 5.986], [6.919, 7.622, 6.001], [6.469, 1.469, 6.223], [0.141, 4.38, 9.992], [9.562, 3.831, 11.044], [0.544, 7.552, 11.634], [9.038, 8.137, 16.352], [4.663, 7.97, 13.357], [8.874, 3.632, 6.311], [10.361, 4.846, 8.486], [4.096, 0.16, 13.655], [3.841, 4.795, 5.789], [1.033, 4.197, 7.572], [7.846, 0.888, 6.9], [8.118, 1.534, 9.81], [4.071, 9.265, 10.064], [4.77, 3.497, 5.39], [7.162, 5.554, 11.672], [9.559, 0.761, 10.118], [2.291, 9.001, 12.959], [8.081, 8.376, 6.885], [1.217, 0.791, 8.222], [8.702, 4.992, 11.797], [1.856, 8.238, 7.403], [3.6, 9.092, 13.914], [0.387, 10.494, 9.448], [8.982, 2.022, 6.604], [10.392, 9.069, 8.855], [6.251, 4.211, 11.664], [5.482, 8.463, 9.968], [6.846, 6.544, 12.896], [2.26, 1.358, 7.12], [3.602, 4.779, 7.388], [3.718, 9.927, 8.613], [0.947, 2.098, 13.0], [2.317, 4.683, 5.197], [8.558, 3.073, 10.01], [3.736, 0.961, 12.294], [7.567, 8.204, 8.444], [1.594, 2.268, 5.971], [10.159, 4.002, 5.359], [4.715, 6.122, 5.468], [6.066, 3.047, 6.274], [2.966, 8.192, 10.559], [6.626, 1.718, 10.535], [0.318, 7.854, 7.879], [0.245, 6.421, 8.652], [1.251, 10.079, 10.74], [8.157, 9.908, 6.344], [2.25, 1.584, 12.162], [4.162, 3.597, 8.331], [-0.132, 2.933, 12.075], [5.82, 7.093, 14.187], [7.372, 3.883, 5.749], [3.384, 2.216, 7.932], [7.768, 0.681, 8.486], [3.17, 9.232, 7.236], [5.41, 7.195, 6.478], [4.428, 3.564, 9.944], [6.991, 6.325, 10.248], [1.644, 8.638, 11.494], [5.585, 6.609, 7.993], [2.811, 0.039, 6.343], [4.171, 0.028, 11.047], [9.612, 7.793, 6.758], [8.996, 4.578, 7.634], [4.389, 8.449, 6.546], [5.712, 3.369, 7.845], [6.65, 8.171, 15.05], [4.204, -0.0, 23.822], [2.098, 0.859, 16.062], [5.676, 0.001, 22.437], [4.104, 8.085, 20.335], [2.911, 8.757, 24.194], [8.196, 6.999, 22.243], [4.031, 8.614, 18.509], [6.141, 8.878, 20.537], [9.527, 1.943, 17.85], [8.199, 3.5, 22.244], [8.788, 5.258, 19.644], [4.204, 3.5, 23.825], [6.788, 5.253, 22.729], [1.368, 9.467, 18.002], [0.928, 3.509, 19.892], [5.671, 7.001, 22.435], [0.105, 1.75, 24.245], [0.104, 8.751, 24.248], [7.663, 10.121, 19.907], [7.83, 2.909, 17.889], [7.659, 3.488, 19.838], [7.099, 1.549, 20.527], [1.049, 5.356, 20.638], [2.95, 0.001, 22.236], [5.352, 8.749, 24.25], [7.582, 9.798, 17.939], [9.456, 3.5, 23.825], [10.624, 7.087, 18.487], [1.537, 5.254, 22.723], [2.972, 3.607, 19.424], [2.958, 0.798, 18.874], [3.348, 3.372, 16.627], [1.541, 1.752, 22.722], [0.42, 7.003, 22.432], [8.97, 8.494, 19.914], [6.791, 1.75, 22.73], [9.82, 0.209, 16.736], [9.878, 0.259, 19.258], [3.243, 10.002, 17.137], [9.903, 6.667, 20.239], [5.676, 3.501, 22.438], [6.446, 5.006, 20.691], [1.54, 8.753, 22.72], [0.425, 0.002, 22.431], [0.102, 5.252, 24.248], [5.349, 5.252, 24.251], [5.3, 5.827, 14.968], [4.075, 2.318, 18.133], [9.454, 7.001, 23.825], [8.202, -0.006, 22.244], [4.159, 6.192, 19.883], [5.491, 3.296, 19.166], [0.793, 3.051, 17.905], [1.398, 10.46, 19.792], [2.948, 3.503, 22.241], [9.459, -0.002, 23.824], [8.162, 5.253, 24.198], [8.165, 1.753, 24.2], [9.861, 8.929, 17.948], [2.908, 5.256, 24.194], [9.572, 2.76, 19.784], [1.414, 1.773, 20.695], [6.789, 8.751, 22.728], [2.944, 7.01, 22.239], [0.423, 3.503, 22.432], [2.912, 1.753, 24.193], [4.201, 7.002, 23.823], [5.352, 1.75, 24.251], [4.493, 4.366, 20.536], [2.034, 8.738, 20.613], [8.162, 8.75, 24.201], [1.601, 2.651, 16.005], [9.55, 0.915, 15.062], [3.335, 8.829, 15.471], [7.705, 9.368, 16.004], [6.036, 2.716, 15.054], [4.772, 0.796, 17.054], [0.13, 0.852, 13.594], [6.51, 6.644, 17.904], [9.202, 5.539, 15.152], [7.888, 0.23, 14.793], [2.782, 5.418, 12.252], [9.919, 2.597, 15.822], [1.53, 3.191, 14.048], [2.664, 6.269, 17.143], [8.626, 9.033, 12.339]]}, "run_times": ["melt and quench of 2 cells with the learned potential PET-MAD, 64 runs (158 atoms): 3,193 to 6,081 s each on 4 vCPUs (AMD EPYC).", "r²SCAN relaxation, 125 runs (158 atoms): 126 to 1,366 s each on 16 vCPUs (AMD EPYC, Intel Xeon).", "HSE06 single point, 4 runs (158 atoms): 643 to 978 s each on 16 vCPUs (AMD EPYC, Intel Xeon)."]}